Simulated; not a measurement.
{"formula": "KSb2", "space_group": "C2/m", "property": "Seebeck coefficient against doping and temperature", "of": {"carriers": "holes"}, "method": {"name": "Boltzmann equation at a constant relaxation time, on HSE06's bands with spin–orbit coupling, as our own script fitted them to its levels and r²SCAN's", "program": "The DFT code and BoltzTraP2 26.3.1", "known_error": "In our tests on 16 doped crystals with gaps under 1 eV in r²SCAN, it missed 66 measured coefficients by 20 μV/K in the median, and nine in ten by under 70."}, "notes": ["BoltzTraP2 interpolated the bands from 546 k-points that symmetry leaves distinct, and misses further points near the edges by about 2 meV.", "Each mass is that of one parabolic band with as many holes and the same conductivity or Seebeck coefficient. Those are of the holes alone, and count the undoped crystal's own among them.", "The values without an axis are for grains of all orientations side by side. In so low a symmetry the axes are the conductivity's principal ones, which are found anew at each doping and temperature.", "While one sign of carrier conducts, the coefficient depends on how the relaxation time changes with energy, and not on its length. The second set of values has scattering in proportion to the density of states, which in doped crystals missed measurements by more, nearly always falling short, and sometimes had the wrong sign.", "The highest power factor is sought among the dopings of 10¹⁷ to 10²¹ per cm³ that give the coefficient the carriers' own sign, and leave the Fermi level within 0.5 eV of the gap.", "Doping only moves the Fermi level in the static crystal's bands, which is crude at 10²¹ per cm³. Phonon drag and polarons are left out, and whether the crystal can be so doped or so heated isn't calculated."], "caution": "Some of these results are doubtful; see the notes after them.", "structure": {"cell": {"a": 14.058, "b": 4.257, "c": 7.056, "beta": 95}, "sites": [["K", "4i", 0.1325, 0, 0.1277], ["Sb", "4i", 0.1864, 0, 0.6307], ["Sb", "4i", 0.4471, 0, 0.3163]], "relaxed_in": "r²SCAN+rVV10", "starting_structure": "a calculated one from the Materials Project"}, "values": {"net_doping_per_cm3": [1e+18, 1e+19, 1e+20, 1e+21], "seebeck_coefficient_microvolt_per_K": {"300 K": [600, 403, 209, 42], "600 K": [598, 465, 268, 77], "900 K": [-94, 391, 298, 102]}, "seebeck_coefficient_with_scattering_by_density_of_states_microvolt_per_K": {"300 K": [560, 364, 185, 35], "600 K": [30, 437, 253, 69], "900 K": [-350, -65, 275, 94]}, "seebeck_coefficient_by_axis_microvolt_per_K": {"best conducting": {"300 K": [595, 397, 206, 47], "600 K": [574, 468, 272, 88], "900 K": [-182, 360, 306, 115]}, "second": {"300 K": [598, 400, 206, 36], "600 K": [620, 458, 260, 65], "900 K": [66, 429, 287, 87]}, "third": {"300 K": [626, 427, 228, 36], "600 K": [639, 470, 270, 60], "900 K": [211, 443, 289, 77]}}, "conductivity_over_relaxation_time_1e18_per_ohm_m_s": {"300 K": [0.05, 0.49, 4.8, 40], "600 K": [0.047, 0.44, 4.4, 37], "900 K": [0.27, 0.46, 4.0, 34]}, "conductivity_over_relaxation_time_by_axis_1e18_per_ohm_m_s": {"best conducting": {"300 K": [0.082, 0.82, 7.8, 65], "600 K": [0.078, 0.72, 7.1, 63], "900 K": [0.58, 0.79, 6.6, 60]}, "second": {"300 K": [0.044, 0.44, 4.2, 32], "600 K": [0.039, 0.38, 3.7, 29], "900 K": [0.16, 0.36, 3.2, 25]}, "third": {"300 K": [0.023, 0.23, 2.4, 23], "600 K": [0.024, 0.23, 2.3, 20], "900 K": [0.084, 0.23, 2.1, 17]}}, "undoped_seebeck_coefficient_microvolt_per_K": {"600 K": -272, "900 K": -194}, "undoped_seebeck_coefficient_with_scattering_by_density_of_states_microvolt_per_K": {"600 K": -524, "900 K": -346}, "undoped_seebeck_coefficient_by_axis_microvolt_per_K": {"best conducting": {"600 K": -362, "900 K": -266}, "second": {"600 K": -135, "900 K": -50}, "third": {"600 K": 153, "900 K": 103}}, "undoped_conductivity_over_relaxation_time_1e18_per_ohm_m_s": {"600 K": 0.023, "900 K": 0.3}, "undoped_conductivity_over_relaxation_time_by_axis_1e18_per_ohm_m_s": {"best conducting": {"600 K": 0.048, "900 K": 0.66}, "second": {"600 K": 0.014, "900 K": 0.16}, "third": {"600 K": 0.0058, "900 K": 0.08}}, "undoped_carriers_of_each_sign_per_cm3": {"600 K": 1.2e+17, "900 K": 1.9e+18}, "fermi_level_below_the_valence_band_top_eV": {"300 K": [-0.12, -0.06, 0.01, 0.16], "600 K": [-0.29, -0.17, -0.04, 0.15], "900 K": [-0.4, -0.29, -0.11, 0.14]}, "conductivity_mass_in_electron_masses": {"300 K": [0.57, 0.57, 0.59, 0.71], "600 K": [0.64, 0.64, 0.65, 0.76], "900 K": [0.7, 0.7, 0.71, 0.82]}, "seebeck_mass_in_electron_masses": {"300 K": [2.3, 2.3, 2.2, 1.4], "600 K": [1.9, 1.9, 1.8, 1.3], "900 K": [1.6, 1.6, 1.6, 1.2]}, "highest_power_factor_over_relaxation_time_1e10_W_per_m_K2_s": {"300 K": 22, "600 K": 39, "900 K": 49}, "doping_at_that_power_factor_per_cm3": {"300 K": 2e+20, "600 K": 3e+20, "900 K": 4e+20}, "seebeck_coefficient_at_that_power_factor_microvolt_per_K": {"300 K": 166, "600 K": 177, "900 K": 183}, "gap_of_these_bands_eV": 0.64}, "ground_state": {"method": "r²SCAN+rVV10", "program": "dft", "energy_above_hull_meV_per_atom": 0, "magnetic_order": "none"}, "notes_on_the_results": {"notes": ["The bands are r²SCAN's, corrected by a fit to HSE06's own levels at 46 k-points. Near the edges the fit misses a point that is left out of it by about 4 meV, on average.", "The bands have a gap of 0.64 eV, against a gap of 0.45 eV in r²SCAN with spin–orbit coupling.", "Within 0.3 eV of their top, the valence bands have maxima at a point near k = (0.42, 0.1, 0.42) (4 valleys). Here k is in the reciprocal axes of the conventional cell. Valleys with a barrier of under 15 meV between them count as one.", "The undoped crystal's own electrons and holes change the coefficient by 10 μV/K or more up to 10¹⁸ per cm³ at 600 K and up to 10¹⁹ at 900 K, and the second set's often at heavier doping and lower temperature too. Those values, of which some even have their sign reversed, hang on the gap, and on giving electrons and holes the same relaxation time.", "The undoped values hang on the gap, and the coefficient above all on the assumption that electrons and holes have the same relaxation time. At 300 K the gap is too wide for the sums to give them.", "The remaining notes are on the crystal's structure and ground state.", "Only estimates put some other structures of this formula higher, so one may still be lower. They rest partly on a stored DFT result in the DFT code's r²SCAN, shifted by a fit to the scale of the DFT code's r²SCAN+rVV10, and partly on a structure that a learned potential relaxed, and DFT didn't.", "In r²SCAN+rVV10, a gap as narrow as this crystal's is often half the real one, or less."]}, "run_times": {"this_property": ["r²SCAN single point, 2 runs (6 atoms): 7 s (48 k-points) and 11 s (200 k-points) on 4 vCPUs (AMD EPYC).", "r²SCAN single point with band energies (6 atoms, 120 k-points, bands at 169 k-points): 9 s on 16 vCPUs (AMD EPYC).", "r²SCAN single point with band energies (6 atoms, 120 k-points, bands at 55 k-points): 12 s on 4 vCPUs (AMD EPYC).", "r²SCAN+SOC single point with band energies, 10 runs (6 atoms, 80 k-points): from 8 s (bands at 12 k-points) to 27 s (bands at 94 k-points) on 16 vCPUs (AMD EPYC), summing to 2.6 min.", "Gaussian-process model of a hybrid's correction to the bands, 3 runs: 2 s each on 4 vCPUs (AMD EPYC), summing to 6 s.", "HSE06+SOC single point with band energies, 2 runs (6 atoms, 30 k-points, light settings): 59 s (bands at 19 k-points) and 60 s (bands at 15 k-points) on 16 vCPUs (AMD EPYC).", "BoltzTraP2, band interpolation and Boltzmann transport (6 atoms, 5 bands, 546 irreducible k-points): 32 s on 4 vCPUs (AMD EPYC).", "BoltzTraP2, band interpolation and search for valleys (6 atoms, 5 bands, 546 irreducible k-points): 27 s on 4 vCPUs (AMD EPYC).", "Together these used 82 vCPU-minutes."]}}